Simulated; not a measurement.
{"material": "amorphous Nb₀.₆Al₀.₄O₂.₁ on GaN", "family": "amorphous insulators on GaN and silicon carbide", "design": {"channel": "GaN", "host": "Nb", "guest": "Al", "share": 0.4, "nitrogen": 0}, "what": "band alignment of amorphous Nb₀.₆Al₀.₄O₂.₁ on GaN(0001)", "method": "The line-up is the mean of 10 stacks in r²SCAN, and the insulator's edges are the median of 6 vibrating cells in dielectric-dependent PBE0. All were quenched with the learned potential PET-MAD. The channel's edges are HSE06's, with spin–orbit coupling. The code is our DFT code, but for the channel's lattice and spin–orbit shift and the permittivity, which are VASP's. The interfaces are abrupt, with no interlayer. A stack has a gap if r²SCAN gives it over 0.3 eV at its one k-point. The others are averaged in, and the barriers are unsound if they are the majority. VASP is version 6.6.1, in our patched build r9 for the channel, and our patched build r10 for the permittivity. Stacks and cells of the glass are tested by their structures, with limits of our own, and those that fail are left out of the means. A stack fails if no chain of bonds leads through its insulator, if it holds a molecule of N₂, or if it partly crystallised. A cell of the glass fails for either of the last two reasons, and also counts as partly crystallised if neighbouring cations' bond-order vectors q₆ overlap by over 0.5 on average. One with a bond between two anions is also run in r²SCAN on 2×2×2 k-points, and fails unless it has a gap of at least 0.5 eV there. Any that fail several tests are counted under only one. The method's own check against measurements was made without these tests. In 5 of the 6 cells of the glass that count, the conduction edge passes over a different number of empty levels in the snapshot than at rest, so its shift with the vibrations is partly a change of level. PET-MAD gives forces in two ways, as the gradient of its energy and by a quicker direct prediction, which needn't agree with it. The glass alone was quenched with the gradient. The stacks, and the glasses in the method's own check against measurements, were quenched with the direct forces. On average, the middles of the stacks' films are 85% as dense as the glass. The optical permittivity is from r²SCAN in VASP.", "check_against_measurements": {"summary": "Barriers for holes were compared with 18 photoemission values from three groups, mostly of simple oxides on GaN. A change of insulator within one group's values was 0.63 eV off, against 1.03 eV for predicting no change, but among the metal oxides alone it was hardly better than predicting no change. Barriers for electrons failed the same check (1.6 eV off, no better than no change), and oxynitrides, the interface's own dipole and the other properties are unchecked.", "properties": {"barrier for holes": {"bar": "missed, with an error in a change of 0.63 eV, where 0.5 was allowed and predicting no change gives 1.03", "least_change_taken_as_resolved": "0.65 eV"}}, "failed": {"barrier for electrons": "an error in a change of 1.63 eV, against a bar of 0.50 and 1.60 for predicting no change"}}, "known_limit": "Against 12 measured cases on GaN and SiC, ten of this method's conduction edges were within about 0.8 eV, as often high as low. MgO's was about 3 eV too low, and that of an oxide of Al and Ti 1.5 eV too high. So a change in the barrier for electrons between insulators was no better than predicting none.", "caveats": ["By our own rule, a cell is partly crystallised if its cations' strongest Bragg peak is over half a perfect crystal's. Glassy ones have 0.15 to 0.4 of it, and some lie between.", "The hybrid's gaps of these glasses can miss those of real films by about 2 eV either way. Silica's is 9.9 eV against a measured 8.9 (Afanas'ev and Stesmans, 2000), and MgO's barriers on GaN are 2.3 eV for holes and 0.1 for electrons, against a measured 1.2 and 2.8 (Supardan and colleagues, 2019)."], "percent_of_stacks_with_a_gap": 100.0, "channel_gap_ev": 3.154, "values": {"electron_barrier_ev": 1.304, "hole_barrier_ev": 1.388, "insulator_gap_ev": 5.846, "density_g_cm3": 3.451, "optical_permittivity": 3.297}, "standard_errors_of_sampling": {"electron_barrier_ev": 0.113, "hole_barrier_ev": 0.119, "insulator_gap_ev": 0.118, "density_g_cm3": 0.088, "optical_permittivity": 0.096}, "tests_of_the_structures": {"stacks": {"calculated": 10, "passed": 10}, "cells_of_the_glass": {"calculated": 6, "passed": 6}}, "definitions": "The barrier for holes is the channel's valence edge less the insulator's, and that for electrons is the insulator's conduction edge less the channel's. By our own rule, the glass's valence edge passes over one filled level for every 20 anions, which in oxides usually puts it 0.2 to 0.7 eV under the highest, and with nitrogen can put it further. Its conduction edge passes over up to as many empty levels that are spread over fewer than ten atoms.", "run_times": ["r²SCAN and HSE06 on the channel's crystal in our DFT code (4 atoms): 11 s on 16 vCPUs (Intel Xeon).", "melt and quench of the insulator on the channel with PET-MAD, 10 runs (289 atoms): 670 to 1,972 s each on 16 vCPUs (AMD EPYC, Intel Xeon).", "r²SCAN relaxation of the stack in our DFT code, 10 runs (379 atoms): 391 to 1,226 s each on 16 vCPUs (AMD EPYC, Intel Xeon).", "melt, quench and vibrations of the glass with PET-MAD, on its energy's gradient, 6 runs (105 atoms): 3,026 to 4,786 s each on 4 vCPUs (AMD EPYC).", "r²SCAN relaxation of the glass in our DFT code, 6 runs (105 atoms): 256 to 682 s each on 16 vCPUs (AMD EPYC, Intel Xeon).", "levels of the glass in our DFT code, once with HSE06 and twice with dielectric-dependent PBE0, 6 runs (105 atoms): 210 to 776 s each on 16 vCPUs (AMD EPYC, Intel Xeon)."]}